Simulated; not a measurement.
{"material": "amorphous SiO₂/largely crystalline HfO₂ with an oxide layer of 75% Ta and 25% In", "family": "dipole layers between amorphous silica and largely crystalline hafnia", "design": {"dopant": "In", "codopant": "Ta", "share": 75}, "added_cations_1e14_per_cm2": {"In": 1.81, "Ta": 5.44}, "method": "Learned potentials made this structure. NEP89 quenched the two films, and PET-MAD relaxed them, and then, with every mass set to 25 u, melted the middle of the stack at 5000 K, held it at 3200 K for 4.5 ps, cooled it to 1400 K in 9 ps and then to 100 K, and relaxed it. r²SCAN at 500 eV (PAW, Γ point, dipole correction) then relaxed it for up to 12 steps, towards 0.12 eV/Å. Atoms tagged 0 stayed where the potentials put them, and those tagged 2 moved as one body. The undoped stacks' and crystalline oxides' values were calculated beforehand in the DFT code, with the same PAW files. A threshold shift is the vacuum step of a blank, which is the same stack with a layer of HfO₂, less this stack's.", "check_against_measurements": "This method missed its check: for six elements, differences between mean shifts were 0.32 V off, where 0.25 was allowed and predicting no change gives 0.44. That supports a large change's direction, and not its size. The other quantities are unchecked. No measured shift was compared for In.", "limits": "There is no silicon channel, gate metal or fixed charge, and the layer was put at the interface by hand. The potentials have no explicit long-range electrostatics. PET-MAD's energies favour large dipoles more than r²SCAN's do, so it probably exaggerates differences between layers. The slab's free faces can set its gap. The melt's height is fixed by an assumed volume for each oxide, which the added thickness mostly repeats.", "note": "This is one small glass. Its step scatters from glass to glass by 0.6 to 1.2 V, depending on the layer, so only the mean of many is a prediction. A state's shares are as the DFT code divides it among the atoms, and another division would give other shares.", "zero_of_the_shifts": "The blank only adds HfO₂ to HfO₂, which should shift nothing, yet its vacuum step lies 0.26 ± 0.05 V from that of the stack with no layer, for an unknown cause. So the zero of these shifts is unsure by about that much, and those from the blank were mostly more negative than the measured ones. This layer's mean shift is negative from the blank and positive from the stack with no layer, so the calculation doesn't show which way it moves a threshold.", "threshold_shift_of_all_cells_V": {"mean": -0.148, "standard_error": 0.063, "cells": 125, "mean_from_the_stack_with_no_layer": 0.108}, "r2SCAN": {"vacuum_step_hafnia_less_silica_eV": -1.994, "slab_gap_eV": 3.668, "highest_filled_state_shares": {"O": 0.95, "Si": 0.02, "Hf": 0.02, "Ta": 0.01, "In": 0.0}, "lowest_empty_state_shares": {"O": 0.48, "Si": 0.01, "Hf": 0.1, "Ta": 0.14, "In": 0.26}, "threshold_shift_V": 0.088, "largest_force_left_eV_per_angstrom": 0.105, "dopants": {"In": {"effective_coordination_number": 4.22, "oxygen_bond_angstrom": 2.091, "share_of_its_oxygens_on_Si": 0.44, "share_of_its_oxygens_on_Hf": 0.56}, "Ta": {"effective_coordination_number": 4.94, "oxygen_bond_angstrom": 1.932, "share_of_its_oxygens_on_Si": 0.27, "share_of_its_oxygens_on_Hf": 0.67}}, "Si_O_Si_bridges": 40, "oxygens_on_one_Si": 16, "O_O_bonds": 0}, "structure_from_the_learned_potentials": {"cell_angstrom": [10.5, 10.5, 30.0], "elements": "O O O O O Si O Si O O O O Si O Si O Si O Si O O O O Si O Si Si Si O Si O O O Si O Si Si O Si Si O O Si O O Si O Si O O O O O O O Si Si O O O O Si O O O O O O Si O O Si O Hf O O O O Hf Hf O O Hf O O Hf O O Hf O Hf O O O O O Hf O Hf O O O O O O O Hf O O O Hf Hf Hf O O Hf O Hf Hf O O O Hf Hf Hf O O O O O O Hf Hf Hf O O Hf O O O O O O Hf O O Ta Ta O O O In O O O O O O O O O O Ta Ta Ta O O In Ta O", "tags": "00010111010101100110000000010110111000000010110111001100010111111011110112222121121122112121222212112222122121122112121222111122211211121111121211111111111111111111111111", "positions_angstrom": [[1.98, 3.914, 8.118], [7.871, 2.614, 8.236], [5.545, 5.747, 6.74], [5.418, 8.358, 10.689], [4.013, 0.08, 6.16], [0.106, 3.486, 13.65], [0.321, 7.054, 11.804], [0.761, 5.521, 11.779], [9.98, 6.447, 5.358], [6.43, 7.772, 13.365], [4.756, 4.007, 8.507], [5.601, 3.392, 10.887], [0.583, 4.335, 8.847], [7.372, 9.684, 9.587], [4.192, 8.846, 11.647], [0.914, 9.46, 9.097], [7.845, 2.907, 6.621], [1.748, 6.701, 14.886], [2.142, 10.381, 9.714], [8.814, 4.104, 6.1], [8.344, 1.584, 5.785], [6.611, 7.559, 8.417], [1.002, 4.284, 5.704], [5.262, 9.753, 6.776], [1.362, 9.98, 6.584], [8.335, 0.04, 6.308], [10.143, 5.045, 6.198], [2.514, 8.644, 17.468], [5.351, 8.254, 6.152], [3.711, 5.914, 12.163], [2.766, 8.978, 15.876], [2.798, 0.661, 8.411], [2.232, 5.276, 12.421], [8.215, 10.283, 10.818], [1.011, 2.618, 12.619], [9.176, 7.733, 5.996], [5.084, 4.227, 6.938], [10.095, 8.07, 7.293], [2.203, 3.553, 6.53], [0.196, 9.522, 7.649], [6.27, 3.27, 6.37], [4.989, 9.603, 8.363], [2.3, 2.165, 11.711], [9.394, 0.018, 7.563], [9.064, 0.97, 10.15], [4.32, 4.002, 10.07], [2.123, 1.965, 6.225], [1.533, 8.3, 15.009], [9.278, 9.19, 11.414], [4.115, 5.519, 10.622], [6.756, 10.362, 6.647], [8.835, 9.25, 5.379], [3.578, 7.501, 12.317], [4.713, 9.807, 12.824], [10.26, 2.956, 9.02], [2.582, 0.539, 6.812], [6.294, 7.138, 6.87], [3.119, 9.442, 10.581], [7.734, 7.048, 6.189], [4.734, 5.236, 13.247], [8.247, 3.293, 10.739], [7.009, 3.829, 11.588], [7.249, 5.396, 11.825], [10.337, 7.148, 19.157], [1.669, 0.98, 10.804], [10.331, 5.324, 7.801], [3.022, 3.153, 10.587], [0.78, 5.051, 10.248], [8.837, 2.423, 9.523], [7.281, 0.173, 12.042], [3.7, 4.014, 6.122], [6.067, 8.796, 9.302], [6.804, 7.98, 18.975], [1.785, 7.38, 23.114], [5.283, 0.697, 24.642], [0.035, 1.011, 22.816], [5.282, 3.504, 24.58], [8.789, 2.571, 21.084], [8.786, 2.13, 23.109], [7.152, 6.053, 13.673], [3.394, 1.186, 18.666], [1.783, 0.698, 24.637], [3.601, 3.882, 20.523], [8.294, 10.416, 19.919], [5.287, 8.758, 24.588], [5.286, 7.382, 23.119], [3.501, 4.692, 16.116], [5.439, 2.925, 15.472], [3.536, 10.046, 24.214], [1.585, 4.779, 20.682], [0.037, 10.048, 24.212], [6.84, 8.888, 15.679], [3.535, 1.012, 22.822], [8.786, 5.945, 24.639], [5.28, 5.944, 24.642], [7.039, 8.79, 22.637], [1.568, 0.809, 19.31], [0.035, 6.264, 22.82], [6.547, 9.757, 13.638], [9.129, 4.9, 20.028], [1.784, 5.944, 24.635], [3.535, 6.265, 22.819], [1.781, 3.505, 24.575], [7.034, 6.265, 22.826], [3.894, 8.716, 18.41], [3.528, 3.534, 22.625], [0.032, 4.794, 24.204], [5.254, 10.294, 20.356], [0.035, 8.785, 22.634], [7.031, 5.319, 18.952], [0.03, 3.435, 20.499], [3.531, 4.794, 24.206], [5.284, 2.13, 23.113], [7.038, 2.389, 19.246], [0.193, 8.46, 15.911], [7.036, 10.048, 24.218], [5.007, 2.326, 20.899], [1.784, 2.129, 23.106], [7.0, 9.192, 20.614], [1.788, 8.756, 24.583], [8.784, 3.506, 24.578], [0.03, 3.536, 22.621], [1.589, 6.257, 19.341], [5.386, 4.522, 16.777], [8.47, 1.182, 18.375], [8.534, 7.262, 17.233], [7.033, 3.539, 22.627], [7.035, 1.015, 22.828], [8.787, 8.757, 24.591], [6.981, 4.857, 15.392], [2.23, 7.53, 20.764], [7.033, 4.795, 24.211], [7.265, 3.887, 20.512], [3.516, 9.067, 20.609], [8.322, 7.505, 20.855], [8.79, 0.698, 24.639], [5.34, 6.37, 19.429], [1.857, 2.374, 20.778], [5.412, 4.871, 20.852], [5.199, 7.709, 20.974], [4.824, 3.347, 18.412], [3.544, 8.788, 22.632], [8.941, 10.218, 17.105], [8.786, 7.384, 23.119], [6.802, 3.203, 13.096], [3.547, 5.514, 19.269], [9.912, 8.293, 12.917], [1.769, 5.252, 16.155], [6.949, 0.958, 14.721], [8.808, 9.425, 14.16], [0.953, 4.018, 14.972], [4.696, 3.159, 13.556], [10.335, 1.924, 18.984], [9.252, 2.826, 14.226], [5.286, 6.493, 17.336], [6.197, 0.327, 17.933], [3.438, 1.848, 12.803], [1.044, 4.8, 17.819], [10.194, 4.747, 12.718], [2.007, 10.259, 20.835], [1.492, 9.668, 18.15], [1.1, 8.944, 13.591], [8.814, 8.747, 16.037], [5.218, 1.471, 19.089], [8.568, 6.704, 19.125], [8.982, 6.92, 13.887], [8.076, 2.496, 16.809], [5.726, 8.715, 17.311], [7.491, 2.664, 15.057], [2.124, 7.063, 17.478]]}, "structure_after_r2SCAN": {"cell_angstrom": [10.5, 10.5, 30.0], "elements": "O O O O O Si O Si O O O O Si O Si O Si O Si O O O O Si O Si Si Si O Si O O O Si O Si Si O Si Si O O Si O O Si O Si O O O O O O O Si Si O O O O Si O O O O O O Si O O Si O Hf O O O O Hf Hf O O Hf O O Hf O O Hf O Hf O O O O O Hf O Hf O O O O O O O Hf O O O Hf Hf Hf O O Hf O Hf Hf O O O Hf Hf Hf O O O O O O Hf Hf Hf O O Hf O O O O O O Hf O O Ta Ta O O O In O O O O O O O O O O Ta Ta Ta O O In Ta O", "tags": "00010111010101100110000000010110111000000010110111001100010111111011110112222121121122112121222212112222122121122112121222111122211211121111121211111111111111111111111111", "positions_angstrom": [[1.98, 3.914, 8.118], [7.871, 2.614, 8.236], [5.545, 5.747, 6.74], [5.459, 8.408, 10.695], [4.013, 0.08, 6.16], [0.145, 3.565, 13.622], [0.367, 7.123, 11.727], [0.787, 5.584, 11.744], [9.98, 6.447, 5.358], [6.405, 7.893, 13.366], [4.756, 4.007, 8.507], [5.6, 3.484, 10.904], [0.583, 4.335, 8.847], [7.361, 9.745, 9.494], [4.204, 8.907, 11.608], [0.914, 9.46, 9.097], [7.845, 2.907, 6.621], [1.704, 6.854, 14.784], [2.134, 10.398, 9.706], [8.814, 4.104, 6.1], [8.344, 1.584, 5.785], [6.611, 7.559, 8.417], [1.002, 4.284, 5.704], [5.262, 9.753, 6.776], [1.362, 9.98, 6.584], [8.335, 0.04, 6.308], [10.143, 5.045, 6.198], [2.433, 8.884, 17.317], [5.351, 8.254, 6.152], [3.71, 6.002, 12.11], [2.702, 9.174, 15.723], [2.798, 0.661, 8.411], [2.254, 5.339, 12.405], [8.186, 10.323, 10.737], [1.051, 2.666, 12.625], [9.176, 7.733, 5.996], [5.084, 4.227, 6.938], [10.095, 8.07, 7.293], [2.203, 3.553, 6.53], [0.196, 9.522, 7.649], [6.27, 3.27, 6.37], [4.989, 9.603, 8.363], [2.332, 2.197, 11.71], [9.394, 0.018, 7.563], [9.066, 1.022, 10.155], [4.313, 4.051, 10.057], [2.123, 1.965, 6.225], [1.48, 8.455, 14.878], [9.196, 9.176, 11.298], [4.093, 5.581, 10.574], [6.756, 10.362, 6.647], [8.835, 9.25, 5.379], [3.564, 7.58, 12.283], [4.679, 9.901, 12.776], [10.26, 2.956, 9.02], [2.582, 0.539, 6.812], [6.294, 7.138, 6.87], [3.136, 9.456, 10.529], [7.734, 7.048, 6.189], [4.772, 5.369, 13.185], [8.255, 3.39, 10.701], [7.028, 4.026, 11.487], [7.218, 5.613, 11.613], [10.236, 7.449, 19.009], [1.701, 0.999, 10.817], [10.331, 5.324, 7.801], [3.034, 3.189, 10.583], [0.81, 5.061, 10.234], [8.831, 2.465, 9.52], [7.238, 0.246, 11.937], [3.7, 4.014, 6.122], [6.077, 8.812, 9.282], [6.736, 8.239, 18.806], [1.698, 7.686, 22.944], [5.195, 1.003, 24.472], [-0.053, 1.317, 22.646], [5.194, 3.81, 24.41], [8.704, 2.867, 20.912], [8.698, 2.436, 22.939], [7.072, 6.141, 13.525], [3.33, 1.488, 18.474], [1.695, 1.004, 24.467], [3.516, 4.166, 20.349], [8.217, 10.678, 19.82], [5.199, 9.063, 24.418], [5.199, 7.687, 22.948], [3.494, 4.899, 16.045], [5.437, 3.135, 15.424], [3.448, 10.352, 24.043], [1.485, 5.071, 20.557], [-0.051, 10.354, 24.042], [6.811, 9.168, 15.594], [3.447, 1.318, 22.652], [8.698, 6.251, 24.469], [5.193, 6.25, 24.472], [6.952, 9.095, 22.467], [1.509, 1.098, 19.104], [-0.053, 6.57, 22.65], [6.516, 9.897, 13.558], [9.032, 5.162, 19.828], [1.696, 6.25, 24.465], [3.447, 6.57, 22.649], [1.694, 3.81, 24.404], [6.947, 6.571, 22.656], [3.805, 8.968, 18.275], [3.441, 3.84, 22.454], [-0.055, 5.099, 24.034], [5.162, 10.584, 20.216], [-0.053, 9.09, 22.464], [6.92, 5.55, 18.758], [-0.05, 3.716, 20.317], [3.443, 5.1, 24.036], [5.196, 2.436, 22.943], [6.959, 2.617, 19.083], [0.138, 8.614, 15.783], [6.949, 10.353, 24.048], [4.966, 2.621, 20.757], [1.696, 2.435, 22.936], [6.906, 9.449, 20.446], [1.701, 9.061, 24.413], [8.696, 3.812, 24.408], [-0.058, 3.841, 22.451], [1.478, 6.54, 19.218], [5.403, 4.764, 16.683], [8.427, 1.406, 18.254], [8.454, 7.448, 17.074], [6.945, 3.844, 22.457], [6.948, 1.321, 22.658], [8.699, 9.062, 24.421], [7.006, 5.045, 15.322], [2.119, 7.836, 20.626], [6.946, 5.101, 24.041], [7.146, 4.133, 20.331], [3.417, 9.357, 20.447], [8.224, 7.769, 20.699], [8.702, 1.004, 24.469], [5.244, 6.641, 19.279], [1.789, 2.67, 20.58], [5.329, 5.166, 20.706], [5.113, 7.998, 20.809], [4.742, 3.648, 18.343], [3.456, 9.094, 22.462], [8.928, 10.425, 17.016], [8.699, 7.69, 22.949], [6.875, 3.56, 13.066], [3.445, 5.83, 19.164], [9.875, 8.336, 12.801], [1.757, 5.427, 16.077], [6.902, 1.191, 14.545], [8.767, 9.525, 14.035], [0.978, 4.134, 14.933], [4.721, 3.29, 13.492], [10.263, 2.176, 18.83], [9.288, 2.912, 14.198], [5.198, 6.754, 17.182], [6.102, 0.553, 17.798], [3.488, 1.918, 12.801], [1.001, 5.009, 17.75], [10.218, 4.807, 12.674], [1.932, 10.568, 20.644], [1.43, 9.944, 17.969], [1.045, 9.074, 13.458], [8.768, 8.966, 15.927], [5.15, 1.723, 18.953], [8.481, 6.953, 18.967], [8.941, 6.976, 13.724], [8.045, 2.716, 16.726], [5.62, 8.959, 17.158], [7.5, 2.867, 14.965], [2.048, 7.305, 17.363]]}, "run_times": ["melt and quench of 2 cells with the learned potential PET-MAD, 64 runs (170 atoms): 2,376 to 5,275 s each on 4 vCPUs (AMD EPYC, Intel Xeon).", "r²SCAN relaxation, 128 runs (170 atoms): 103 to 959 s each on 16 vCPUs (AMD EPYC, Intel Xeon).", "HSE06 single point, 4 runs (170 atoms): 453 to 756 s each on 16 vCPUs (AMD EPYC, Intel Xeon)."]}